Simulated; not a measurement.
{"formula": "SrV2O6", "space_group": "P-31m", "property": "Seebeck coefficient against doping and temperature", "of": {"carriers": "holes"}, "method": {"name": "Boltzmann equation at a constant relaxation time, on HSE06's bands with spin–orbit coupling, as our own script fitted them to its levels and r²SCAN's", "program": "The DFT code and BoltzTraP2 26.3.1", "known_error": "In our only tests with gaps over 1 eV in r²SCAN, on three oxides and TiCoSb, whose gaps reach 2.2 eV, it fell short of all 14 measured coefficients, typically by a third."}, "notes": ["BoltzTraP2 interpolated the bands from 151 k-points that symmetry leaves distinct, and misses further points near the edges by about 2 meV.", "Each mass is that of one parabolic band with as many holes and the same conductivity or Seebeck coefficient.", "The values without an axis are for grains of all orientations side by side.", "While one sign of carrier conducts, the coefficient depends on how the relaxation time changes with energy, and not on its length. The second set of values has scattering in proportion to the density of states, which in doped crystals missed measurements by more, nearly always falling short, and sometimes had the wrong sign.", "Doping only moves the Fermi level in the static crystal's bands, which is crude at 10²¹ per cm³. Phonon drag and polarons are left out, and whether the crystal can be so doped or so heated isn't calculated.", "The remaining notes are on the crystal's structure and ground state.", "The gap in r²SCAN is typically 20 to 30% too narrow, by our tests."], "caution": "Some of these results are doubtful; see the notes after them.", "values": {"net_doping_per_cm3": [1e+18, 1e+19, 1e+20, 1e+21], "seebeck_coefficient_microvolt_per_K": {"300 K": [639, 445, 276, 148], "600 K": [799, 601, 405, 221], "900 K": [855, 657, 459, 265]}, "seebeck_coefficient_with_scattering_by_density_of_states_microvolt_per_K": {"300 K": [475, 279, 103, 25], "600 K": [641, 443, 250, 94], "900 K": [733, 535, 338, 158]}, "seebeck_coefficient_by_axis_microvolt_per_K": {"a": {"300 K": [634, 440, 270, 139], "600 K": [794, 596, 401, 218], "900 K": [859, 660, 463, 270]}, "c": {"300 K": [647, 453, 286, 160], "600 K": [805, 607, 411, 224], "900 K": [850, 652, 453, 257]}}, "conductivity_over_relaxation_time_1e18_per_ohm_m_s": {"300 K": [0.018, 0.18, 1.7, 14], "600 K": [0.012, 0.12, 1.2, 11], "900 K": [0.0089, 0.089, 0.89, 8.4]}, "conductivity_over_relaxation_time_by_axis_1e18_per_ohm_m_s": {"a": {"300 K": [0.017, 0.17, 1.6, 12], "600 K": [0.01, 0.1, 1.0, 9.3], "900 K": [0.0078, 0.078, 0.78, 7.3]}, "c": {"300 K": [0.021, 0.21, 2.0, 17], "600 K": [0.015, 0.15, 1.5, 14], "900 K": [0.011, 0.11, 1.1, 10]}}, "fermi_level_below_the_valence_band_top_eV": {"300 K": [-0.1, -0.04, 0.02, 0.1], "600 K": [-0.32, -0.2, -0.08, 0.05], "900 K": [-0.56, -0.38, -0.2, -0.01]}, "conductivity_mass_in_electron_masses": {"300 K": [1.5, 1.6, 1.7, 2.0], "600 K": [2.4, 2.4, 2.4, 2.6], "900 K": [3.2, 3.2, 3.2, 3.4]}, "seebeck_mass_in_electron_masses": {"300 K": [3.1, 3.2, 3.9, 6.0], "600 K": [5.3, 5.3, 5.4, 5.7], "900 K": [5.5, 5.5, 5.5, 5.5]}, "highest_power_factor_over_relaxation_time_1e10_W_per_m_K2_s": {"300 K": 30, "600 K": 52, "900 K": 59}, "doping_at_that_power_factor_per_cm3": {"300 K": 1e+21, "600 K": 1e+21, "900 K": 1e+21}, "seebeck_coefficient_at_that_power_factor_microvolt_per_K": {"300 K": 148, "600 K": 221, "900 K": 265}, "gap_of_these_bands_eV": 2.99}, "structure": {"cell": {"a": 4.973, "c": 5.33}, "sites": [["Sr", "1a", 0, 0, 0], ["V", "2d", "1/3", "2/3", 0.5], ["O", "6k", 0.3969, 0, 0.2993]], "relaxed_in": "r²SCAN", "starting_structure": "a calculated one from the Open Quantum Materials Database"}, "ground_state": {"method": "r²SCAN", "program": "dft", "energy_above_hull_meV_per_atom": 80, "magnetic_order": "none"}, "notes_on_the_results": {"notes": ["The bands are r²SCAN's, corrected by a fit to HSE06's own levels at 45 k-points. Near the edges the fit misses a point that is left out of it by about 6 meV, on average.", "The bands have a gap of 2.99 eV, against a gap of 1.93 eV in r²SCAN with spin–orbit coupling.", "Within 0.3 eV of their top, the valence bands have maxima at Γ (one valley), at a point near k = (0.67, −0.33, 0.1) (2 valleys, shared by 2 bands, 0.07 eV lower), at a point near k = (0.32, 0, 0) (6 valleys, 0.10 eV lower), at Γ (one valley, 0.19 eV lower) and further off at other points. Here k is in the reciprocal axes of the conventional cell. Valleys with a barrier of under 15 meV between them count as one.", "The highest power factor is sought among the dopings of 10¹⁷ to 10²¹ per cm³ that give the coefficient the carriers' own sign, and leave the Fermi level within 0.5 eV of the gap. At 300, 600 and 900 K it is still rising at one of those limits.", "The remaining notes are on the crystal's structure and ground state.", "The crystal lies 80 meV per atom above another structure of this formula, a measured one (COD 1540209) in space group Pnma."]}, "run_times": {"this_property": ["r²SCAN+SOC single point with band energies, 2 runs (9 atoms, 96 k-points): 8 s (bands at 55 k-points) and 12 s (bands at 126 k-points) on 16 vCPUs (Intel Xeon).", "r²SCAN+SOC single point with band energies, 2 runs (9 atoms, 96 k-points): 15 s (bands at 9 k-points) and 16 s (bands at 13 k-points) on 4 vCPUs (Intel Xeon).", "Gaussian-process model of a hybrid's correction to the bands, 3 runs: 2 s each on 4 vCPUs (Intel Xeon), summing to 6 s.", "HSE06+SOC single point with band energies, 2 runs (9 atoms, 4×4×4 k-mesh, light settings): 1.7 min (bands at 18 k-points) and 2.1 min (bands at 14 k-points) on 16 vCPUs (Intel Xeon).", "BoltzTraP2, band interpolation and Boltzmann transport (9 atoms, 12 bands, 151 irreducible k-points): 8 s on 4 vCPUs (Intel Xeon).", "BoltzTraP2, band interpolation and search for valleys (9 atoms, 12 bands, 151 irreducible k-points): 3 s on 4 vCPUs (Intel Xeon).", "Together these used 70 vCPU-minutes."]}}